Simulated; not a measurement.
{"formula": "Mg2RuO4", "space_group": "P4_122", "property": "band gap", "method": {"name": "HSE06, without phonons or spin–orbit coupling", "program": "dft", "known_error": "In our one test on a magnet of a 4d or 5d metal HSE06's gap was about 2 eV wider than the measured one, and in 44 magnetic insulators of 3d metals it missed by 0.7 eV on average."}, "notes": ["Whether the gap is direct is judged in the zone of the magnetic cell, which is twice as large as the crystal's primitive cell and folds its bands.", "The remaining notes are on the crystal's structure and ground state.", "r²SCAN can choose the wrong magnetic order, or give one to a crystal that really has none."], "caution": "Some of these results are doubtful; see the notes after them.", "structure": {"cell": {"a": 6.005, "c": 8.397}, "sites": [["Mg", "4a", 0, 0.2553, 0], ["Mg", "4c", 0.2376, 0.2376, 0.375], ["Ru", "4b", 0.5, 0.2622, 0], ["O", "8d", 0.0352, 0.2616, 0.7547], ["O", "8d", 0.2538, 0.4932, 0.993]], "relaxed_in": "r²SCAN", "starting_structure": "a calculated one from the Alexandria database"}, "values": {"band_gap_eV": 1.12, "gap_type": "indirect, but nearly direct", "least_direct_gap_eV": 1.14}, "ground_state": {"method": "r²SCAN", "program": "dft", "energy_above_hull_meV_per_atom": 35, "band_gap_eV": 0.55, "magnetic_order": "antiferromagnetic"}, "notes_on_the_results": {"notes": ["HSE06 can hold up moments and open a false gap in a compound of a 4d or 5d metal that is really a metal, as many ruthenates and molybdates are.", "The remaining notes are on the crystal's structure and ground state.", "The ground state leaves out spin–orbit coupling, which is strong on Ru, and can change or remove the moments, and with them the order and any gap."]}, "run_times": {"this_property": ["HSE06 single point with band energies (56 atoms, 8 k-points, bands at 4 k-points, spin-polarised): 4.5 min on 32 vCPUs (AMD EPYC)."]}}